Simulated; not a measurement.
{"formula": "Ca4MgSn3", "space_group": "I4/mcm", "property": "Mössbauer parameters", "of": {"nucleus": "119Sn"}, "method": {"name": "r²SCAN", "program": "dft", "known_error": "In our tests its isomer shifts missed 27 measured ones by 0.12 mm/s on average, and its splittings were typically a quarter off, and too large for tin(II)."}, "notes": ["The parameters are for atoms at rest. Velocities are for the γ ray of 23.87 keV. The splitting has the sign of eQVzz, for the excited level's tabulated quadrupole moment Q of −132 mb (Stone, IAEA, INDC(NDS)-0833, 2021). A site's number counts its element's sites in the structure's order.", "The isomer shift is against CaSnO₃ or SnO₂, from the density at the nucleus by a straight line that is fitted to the measured shifts of 27 sites. How well it ranks similar crystals hasn't been tested.", "Spin–orbit coupling is left out, which can move the gradients at and beside Sn. In our tests it moved some heavy elements' by next to nothing, and Bi's in Bi₂Se₃ by over half."], "values": {"sites": {"Sn1": {"isomer_shift_mm_per_s": 1.94, "quadrupole_splitting_mm_per_s": -2.69, "Vzz_1e21_V_per_m2": 32.4, "asymmetry": 0, "Vzz_axis": "along c (towards a neighbouring Sn)"}, "Sn2": {"isomer_shift_mm_per_s": 1.88, "quadrupole_splitting_mm_per_s": 0.98, "Vzz_1e21_V_per_m2": -11.7, "asymmetry": 0.22, "Vzz_axis": "at right angles to c"}}, "mean_isomer_shift_mm_per_s": 1.9}, "structure": {"cell": {"a": 12.296, "c": 6.042}, "sites": [["Ca", "16k", 0.0832, 0.2176, 0], ["Mg", "4b", 0, 0.5, 0.25], ["Sn", "4a", 0, 0, 0.25], ["Sn", "8h", 0.1512, 0.6512, 0]], "relaxed_in": "r²SCAN", "starting_structure": "a calculated one from the Materials Project"}, "ground_state": {"method": "r²SCAN", "program": "dft", "energy_above_hull_meV_per_atom": 13, "magnetic_order": "none"}, "notes_on_the_results": {"notes": ["By Löwdin's projections, Sn1's valence shell holds 1.40 s and 3.32 p electrons, of which the p orbital along the axis of Vzz holds 0.77 electrons, and the two across it 1.27 each on average; Sn2's valence shell holds 1.52 s and 3.75 p electrons, of which the p orbital along the axis of Vzz holds 1.30 electrons, and the two across it 1.22 each on average. These counts move charge from anions to cations, so they compare only between sites with like neighbours, and to about 0.03 electron. In our tests such counts followed large changes of a gradient, but not always those of about 10%. In a few test crystals an s electron was worth about +3.6 mm/s of shift, and a p electron −0.4."]}, "run_times": {"this_property": ["r²SCAN single point with electric field gradients (16 atoms, 648 k-points): 20 s on 16 vCPUs (AMD EPYC).", "r²SCAN single point with electric field gradients (16 atoms, 192 k-points): 37 s on 4 vCPUs (AMD EPYC).", "r²SCAN single point (16 atoms, 192 k-points): 46 s on 4 vCPUs (AMD EPYC).", "Together these used 11 vCPU-minutes."]}}